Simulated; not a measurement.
{"formula": "Sr2ZnTeO6", "space_group": "C2/m", "property": "band gap", "method": {"name": "HSE06, without phonons or spin–orbit coupling, but for the values that name the coupling", "program": "dft", "known_error": "In our tests on 31 oxides and halides of Zn, Cd, Ga, In, Ge, Sn or Sb, HSE06's gap was nearly always narrower than the measured one, by 0.55 eV on average."}, "notes": ["The change that spin–orbit coupling makes to the gap is from HSE06 made self-consistent with it."], "structure": {"cell": {"a": 9.71, "b": 5.612, "c": 5.671, "beta": 125.55}, "sites": [["Sr", "4i", 0.2501, 0, 0.7473], ["Zn", "2a", 0, 0, 0], ["Te", "2d", 0, 0.5, 0.5], ["O", "4i", 0.2598, 0, 0.2032], ["O", "8j", 0.03, 0.2588, 0.292]], "relaxed_in": "r²SCAN", "starting_structure": "a calculated one from the Open Quantum Materials Database"}, "values": {"band_gap_eV": 3.46, "gap_type": "direct", "valence_top_at": "Γ", "conduction_bottom_at": "Γ", "least_direct_gap_eV": 3.46, "band_gap_with_spin_orbit_eV": 3.47, "least_direct_gap_with_spin_orbit_eV": 3.47}, "measured": ["Measured: band gap 4.14 eV (powder, 298 K, diffuse reflectance)."], "ground_state": {"method": "r²SCAN", "program": "dft", "energy_above_hull_meV_per_atom": 6, "band_gap_eV": 2.42, "band_gap_with_spin_orbit_eV": 2.42, "magnetic_order": "none"}, "run_times": {"this_property": ["HSE06 single point with band energies (10 atoms, 4×4×4 k-mesh, bands at 2 k-points): 30 s on 16 vCPUs (AMD EPYC).", "HSE06 single point (10 atoms, 3×3×3 k-mesh): 9 s on 16 vCPUs (AMD EPYC).", "HSE06+SOC single point (10 atoms, 3×3×3 k-mesh): 42 s on 16 vCPUs (AMD EPYC).", "Together these used 22 vCPU-minutes."]}}